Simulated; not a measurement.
{"formula": "BaLaAuTe3", "space_group": "P2_1/m", "property": "refractive index and optical absorption", "method": {"name": "r²SCAN+rVV10 by independent particles, moved to HSE06's gap, without excitons, local fields, phonons or spin–orbit coupling", "program": "dft", "known_error": "In our tests on 54 crystals with direct gaps over 1.2 eV, it missed the refractive index measured below the gap by 3% on average, while Abbe numbers were about a quarter too high, and absorption near the edge was often only half the measured."}, "notes": ["If p, d or f levels of Au and Te form a band edge, spin–orbit coupling mixes them, which can brighten a weak or forbidden transition, though not one that parity forbids, and can shrink the spread between polarisations. r²SCAN+rVV10 misplaces the f levels of La, so the transitions from or to them are unreliable.", "The onsets share the error of HSE06's gap. In our tests on 150 semiconductors to which it gave 1 to 4 eV, HSE06 missed the measured gap by 0.3 eV on average, and was up to about 1 eV too narrow in ionic ones.", "Coordinates of k are in the reciprocal axes of the conventional cell.", "The remaining notes are on the crystal's structure and ground state.", "Without spin–orbit coupling, a narrow gap in r²SCAN+rVV10 of a compound of Sb, Te, Hg or Tl can be too wide as well as too narrow."], "caution": "Some of these results are doubtful; see the notes after them.", "values": {"refractive_index_at_long_wavelengths": 2.86, "electronic_permittivity": 8.19, "refractive_index_at_589_nm": 3.32, "refractive_index_at_589_nm_by_polarisation": {"at 7° from a": 3.24, "along b": 3.37, "nearly perpendicular to the ab plane": 3.38}, "birefringence_at_long_wavelengths": 0.144, "birefringence_at_589_nm": 0.143, "abbe_number": null, "onset_of_direct_absorption_at_1_per_μm_eV": 1.77, "onset_above_band_gap_eV": 0.74, "onset_of_direct_absorption_at_10_per_μm_eV": 2.58, "direct_absorption_at_589_nm_per_μm": 5.2, "efficiency_of_an_ideal_solar_cell_0.5_μm_thick_by_direct_absorption_percent": 15.9}, "structure": {"cell": {"a": 9.406, "b": 4.562, "c": 10.108, "beta": 103.81}, "sites": [["Ba", "2e", 0.1906, 0.25, 0.2484], ["La", "2e", 0.6793, 0.25, 0.1658], ["Au", "2e", 0.0938, 0.25, 0.5907], ["Te", "2e", 0.0919, 0.25, 0.8678], ["Te", "2e", 0.5628, 0.25, 0.8342], ["Te", "2e", 0.7664, 0.25, 0.4853]], "relaxed_in": "r²SCAN+rVV10", "starting_structure": "a calculated one from the Alexandria database"}, "ground_state": {"method": "r²SCAN+rVV10", "program": "dft", "energy_above_hull_meV_per_atom": 41, "magnetic_order": "none"}, "notes_on_the_results": {"notes": ["Every transition is moved up by 0.33 eV, which makes the least direct gap 1.10 eV, as in HSE06. The band gap in HSE06 is 1.02 eV, and without phonons nothing is absorbed between the two.", "The transition across r²SCAN+rVV10's least direct gap, at the zone-boundary point k = (0, 0, 0.5), is forbidden or nearly so: its Kane energy 2|p|²/m is under 0.01 eV. The first transition at that point whose mean Kane energy is 1 eV or more lies 1.05 eV higher.", "Direct absorption that is under 1 per μm, but can still matter in a thick piece, begins at the least direct gap of 1.10 eV.", "Some polarisation reaches 1 per μm at 1.58 eV, and at 1.87 eV all of them do, a spread of 0.29 eV. The first polarisation lies along b and the last at 5° from a, 90° apart. In between, the strongest absorption falls back to 1.2 per μm, at 1.76 eV.", "Up to 8 eV, the mean ε₂, smoothed by 0.1 eV, has a peak of 11 at 3.4 eV.", "Light of 589 nm lies above the direct gap, so the index there is the real part of a complex one, which we haven't tested and which can change fast with the wavelength. The mean index rises by 0.3070 from 656 to 486 nm, for an Abbe number of 7.6, which doesn't count, since the crystal absorbs at or near those wavelengths.", "Sunlight (AM1.5G) offers 47.0 mA/cm² above the band gap of 1.02 eV, of which a film 500 nm thick on a mirror, with no reflection at its front, absorbs 24.2 by direct transitions. With only the radiative loss of a perfect absorber with that gap, a film's efficiency would be 15.9%.", "Spin–orbit coupling, which is left out, narrows the least direct gap by 0.08 eV, and may move the onsets by as much.", "The remaining notes are on the crystal's structure and ground state.", "The crystal lies 41 meV per atom above another structure of this formula, one from OQMD in space group Pnma."]}, "run_times": {"this_property": ["HSE06 single point with band energies (12 atoms, 48 k-points, bands at 3 k-points): 38 s on 32 vCPUs (Intel Xeon).", "r²SCAN+rVV10 single point with independent-particle optics (12 atoms, 80 k-points, 194 bands, k·p interpolation between the k-points): 72 s on 16 vCPUs (Intel Xeon).", "r²SCAN+rVV10 single point with independent-particle optics (12 atoms, 80 k-points, 1 k-point for the optics, 55 empty bands): 42 s on 16 vCPUs (Intel Xeon).", "Together these used 51 vCPU-minutes."]}}